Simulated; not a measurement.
{"formula": "Y3Ti3O8Se2", "space_group": "P2_1/m", "property": "orbital make-up of the electronic states", "method": {"name": "r²SCAN+U (U = 1.4 eV on Ti), with Löwdin's projections of the states", "program": "our DFT code", "known_error": "In our tests on eleven compounds of Cr to Ni, VASP's U, which acts on other orbitals than our DFT code's, gave the d states 1 to 9 points more of the valence edge, in one made the lowest empty state another band's, and moved the d states' centre up by up to 0.4 eV and the anion's p down by up to 0.6 in the five where those were compared, while another choice of orbitals often changes a share by 10 to 60% of itself."}, "notes": ["Our DFT code projects the states on free atoms' orbitals, made orthogonal by Löwdin's method, and our own script averages over energy, so counts and shares are approximate.", "A shell's centre is the mean energy of the middle 80% of its filled states, over all its element's atoms, and its marks are the means around their 10% and 90% points. Its count includes its share of the bonds, so a formally empty shell has one too.", "What a shell has below the lowest energy that is counted, as in the 2s bands of N, O and F, is left out, so its count can be short.", "Energies are from the valence-band top, and states are counted down to −12 eV. A shell may have gaps between its marks, so its centre is a mean and needn't be a level. Weight in a distant band can pull a mark far out, and the centre too.", "The U lowers the filled states of the shell that it acts on and raises the empty ones, so these figures depend on its size.", "The shares of the highest filled and the lowest empty state are means over any states that are degenerate with them. Those within 0.3 eV can differ, since a flatter band nearby can outweigh that state.", "The rest of the states lies in shells that aren't named, such as most elements' outer s, or in no orbital, as between the atoms. Most metals' empty p shells aren't projected on, so their neighbours' counts and shares take in part of that weight.", "The d shell of Y is wide enough to take in part of the neighbours' states, so its weight in the filled states can be too high.", "These states are calculated without spin–orbit coupling, which would split Se 4p.", "The remaining notes are on the crystal's structure and ground state.", "r²SCAN+U can choose the wrong magnetic order, or give one to a crystal that really has none.", "A U can give moments to a compound with one d electron that really has none, as it does the metal SrVO₃, and VO₂, whose ions really pair."], "caution": "The crystal's structure or ground state is in some doubt; see the notes after the results.", "values": {"filled_shells": {"Y 4d": {"electrons_per_atom": 1.2, "centre_eV": -4.02, "lower_mark_eV": -5.9, "upper_mark_eV": -1.4}, "Ti 3d": {"electrons_per_atom": 2.0, "centre_eV": -4.97, "lower_mark_eV": -6.6, "upper_mark_eV": -0.6}, "O 2p": {"electrons_per_atom": 4.9, "centre_eV": -4.8, "lower_mark_eV": -6.4, "upper_mark_eV": -3.2}, "Se 4p": {"electrons_per_atom": 4.8, "centre_eV": -2.08, "lower_mark_eV": -4.0, "upper_mark_eV": -1.1}}, "shares_within_0.3_eV_of_the_valence_band_top_percent": {"Ti 3d": 80, "O 2p": 14, "Se 4p": 3, "Y 4d": 2, "the rest": 2}, "shares_within_0.3_eV_of_the_conduction_band_bottom_percent": {"Ti 3d": 87, "O 2p": 10, "Y 4d": 2, "the rest": 1}, "shares_of_the_highest_filled_state_percent": {"Ti 3d": 79, "O 2p": 15, "Se 4p": 3, "Y 4d": 1, "the rest": 2}, "shares_of_the_lowest_empty_state_percent": {"Ti 3d": 88, "O 2p": 9, "Y 4d": 3, "the rest": 1}}, "structure": {"cell": {"a": 9.756, "b": 3.81, "c": 13.23, "beta": 110.52}, "sites": [["Y", "2e", 0.0464, 0.25, 0.1604], ["Y", "2e", 0.4114, 0.25, 0.5908], ["Y", "2e", 0.5841, 0.25, 0.9162], ["Ti", "2e", 0.6816, 0.25, 0.2275], ["Ti", "2e", 0.8039, 0.25, 0.6012], ["Ti", "2e", 0.946, 0.25, 0.4017], ["O", "2e", -0.0003, 0.25, 0.5727], ["O", "2e", 0.1805, 0.25, 0.4286], ["O", "2e", 0.3642, 0.25, 0.7657], ["O", "2e", 0.552, 0.25, 0.0804], ["O", "2e", 0.6063, 0.25, 0.5299], ["O", "2e", 0.7364, 0.25, 0.3875], ["O", "2e", 0.8737, 0.25, 0.2405], ["O", "2e", 0.883, 0.25, 0.7461], ["Se", "2e", 0.1632, 0.25, 0.9847], ["Se", "2e", 0.3868, 0.25, 0.2543]], "relaxed_in": "r²SCAN+U (U = 1.4 eV on Ti)", "starting_structure": "a guess, made by putting other elements into another crystal's structure, and relaxing or resizing it with learned potentials"}, "ground_state": {"method": "r²SCAN+U", "program": "our DFT code", "energy_above_hull_meV_per_atom": 0, "magnetic_order": "antiferromagnetic"}, "notes_on_the_results": {"notes": ["The remaining notes are on the crystal's structure and ground state.", "The electrons with a U may settle in several states, and this is the lowest that a search found in this cell."]}, "run_times": {"this_property": ["Our DFT code, r²SCAN+U single point with density of states (32 atoms, 96 k-points, 450-point k-mesh for the density of states, spin-polarised): 23 min on 16 vCPUs (Intel Xeon)."]}}